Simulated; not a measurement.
{"formula": "BaIr2Zn", "space_group": "R3m", "property": "plasma frequency and Fermi velocity", "method": {"name": "r²SCAN", "program": "The DFT code and BoltzTraP2 26.3.1", "known_error": "In our tests on 28 metals, its plasma frequencies missed the measured ones by 13% in the median and were mostly too high, most of all in the magnets Fe and FeSn, at 1.7 and 2.6 times the measured."}, "notes": ["BoltzTraP2 interpolated the bands from 638 irreducible k-points. The sums over the Fermi surface are at 300 K, without spin–orbit coupling. The plasma frequency is Drude's, unscreened. All electrons are taken to have one mean free path λ, which isn't calculated. Correlations that make electrons heavier are left out.", "These are the figures of the magnetic order that is given, and can change much with that order.", "The remaining notes are on the crystal's structure and ground state.", "The magnetic orders were compared without spin–orbit coupling, which is strong on Ir, and can change which is lowest."], "caution": "The crystal's structure or ground state is in some doubt; see the notes after the results.", "structure": {"cell": {"a": 4.405, "c": 16.839}, "sites": [["Ba", "3a", 0, 0, 0], ["Ir", "3a", 0, 0, 0.1861], ["Ir", "3a", 0, 0, 0.5129], ["Zn", "3a", 0, 0, 0.8165]], "relaxed_in": "r²SCAN", "starting_structure": "a calculated one from the Alexandria database"}, "values": {"plasma_frequency_eV": 4.15, "rms_fermi_velocity_1e5_m_per_s": 5.28, "resistivity_times_mean_free_path_1e-16_ohm_m2": 18.2, "lowest_plasma_frequency_eV": 1.71, "highest_plasma_frequency_eV": 4.94, "resistivity_times_mean_free_path_along_best_axis_1e-16_ohm_m2": 12.8, "resistivity_times_mean_free_path_along_worst_axis_1e-16_ohm_m2": 112, "spin_polarisation_of_current_percent": 4}, "ground_state": {"method": "r²SCAN", "program": "dft", "energy_above_hull_meV_per_atom": 28, "magnetic_order": "ferromagnetic", "kind_of_order_is_decided_in_this_method": false}, "notes_on_the_results": {"notes": ["The plasma frequency is 4.94 eV in the ab plane and 1.71 along c, with a root mean square of 4.15.", "The resistivity times λ is 12.8 × 10⁻¹⁶ Ω m² in the ab plane and 112 along c, with a harmonic mean of 18.2.", "The mean plasma frequency is 2.99 eV for the majority spin and 2.88 eV for the minority spin, which add in squares. In these sums the two spins have 0.12 and 0.44 states per eV and atom, with root-mean-square velocities of 8.28 and 4.13 × 10⁵ m/s. With one relaxation time, the current's spin polarisation is 4%, in favour of the majority spin.", "The remaining notes are on the crystal's structure and ground state.", "The magnetic order is undecided, since the lowest states are too close to rank with confidence. DFT often gives a metal weak moments that the real one lacks, so this one's may not be real."]}, "run_times": {"this_property": ["r²SCAN single point with band energies, 5 runs (4 atoms, 2,704 k-points, spin-polarised): from 24 s (bands at 98 k-points) to 32 s (bands at 638 k-points) on 16 vCPUs (AMD EPYC), summing to 2.4 min.", "BoltzTraP2, band interpolation and Boltzmann transport, 3 runs (4 atoms, 6 bands): from 10 s (98 irreducible k-points) to 12 s (638 irreducible k-points) on 4 vCPUs (AMD EPYC), summing to 33 s.", "Together these used 40 vCPU-minutes."]}}